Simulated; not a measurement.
{"formula": "Eu2O2(CO3)", "space_group": "Cmcm", "property": "Mössbauer parameters", "of": {"nucleus": "151Eu"}, "method": {"name": "r²SCAN", "program": "dft", "known_error": "In our tests its isomer shifts missed 26 measured ones by 1.3 mm/s on average, of a range of 14."}, "notes": ["The parameters are for atoms at rest. Velocities are for the γ ray of 21.54 keV. The coupling is eQVzz, for the ground level's tabulated quadrupole moment Q of +903 mb (Stone, IAEA, INDC(NDS)-0833, 2021).", "The isomer shift is against EuF₃, from the density at the nucleus by a straight line that is fitted to the measured shifts of 26 sites. It spreads the shifts of Eu(II) about half as widely again as they are measured. For Eu(III) it has held only in oxides and a fluoride. Beside Cl and Br, r²SCAN left that ion partly divalent, and its shift 4 mm/s too low. We haven't compared this nucleus's calculated couplings with measured ones.", "Spin–orbit coupling is left out, which can move the gradients at and beside Eu. In our tests it moved some heavy elements' by next to nothing, and Bi's in Bi₂Se₃ by over half.", "The gradients are those of the magnetic state, whose order, uneven filling of the orbitals or slight distortion can give a site a gradient or an asymmetry that the structure's symmetry forbids.", "The line was fitted to shifts from −13.6 to +0.8 mm/s, so one outside that range may be further off.", "The remaining notes are on the crystal's structure and ground state.", "r²SCAN puts Eu's filled 4f levels too high, which narrows the gap of a compound of divalent Eu or closes it, and its volume can be 5% too small. It also binds trivalent Eu too weakly, by about 0.6 eV for each Eu atom beyond its usual error, in our test against measurement.", "Beside the open 4f shell of trivalent Ce, Eu or Yb, the gap in r²SCAN usually opens at the 4f levels, and was 4 to 8 times too narrow in our tests on five oxides.", "r²SCAN can choose the wrong magnetic order, or give one to a crystal that really has none."], "caution": "The crystal's structure or ground state is in some doubt; see the notes after the results.", "structure": {"cell": {"a": 3.885, "b": 6.925, "c": 15.329}, "sites": [["Eu", "8f", 0, 0.1673, 0.094], ["C", "4c", 0, 0.4224, 0.25], ["O", "4c", 0, 0.2382, 0.25], ["O", "8f", 0, 0.1648, 0.5563], ["O", "8f", 0, 0.4909, 0.6758]], "relaxed_in": "r²SCAN", "starting_structure": "a calculated one, made by putting other elements into a structure from the Materials Project or the Crystallography Open Database and relaxing it with the learned potential PET-OMat"}, "values": {"sites": {"Eu": {"isomer_shift_mm_per_s": 0.9, "quadrupole_coupling_mm_per_s": null}}}, "ground_state": {"method": "r²SCAN", "program": "dft", "energy_above_hull_meV_per_atom": 0, "magnetic_order": "ferromagnetic", "kind_of_order_is_decided_in_this_method": false}, "notes_on_the_results": {"notes": ["At Eu the calculation gives a quadrupole coupling eQVzz of +3.42 mm/s, from Vzz = +2.72 along b and η = 0.42, with Vzz in 10²¹ V/m².", "No quadrupole coupling is given as a value, since the f shell isn't half full, and this calculation can't be relied on for which of its orbitals are filled.", "No hyperfine field is given, since in our tests at Eu and Gd its contact part was 3 to 8 times the whole measured field.", "The remaining notes are on the crystal's structure and ground state.", "Its Eu has a moment of about 6 μB, which marks it as trivalent, or nearly so. The real trivalent ion has no moment in its ground state, since its orbital moment, which is left out here, cancels its spin. r²SCAN also puts its one empty majority-spin 4f level at or just above the Fermi level, which closes any real gap or makes it far too narrow.", "The magnetic order is undecided, since the lowest states are too close to rank with confidence.", "The gap depends on the order: in r²SCAN and on the same k-points, another state, with opposed spins and no net moment, has a gap that is 0.11 eV wider."]}, "run_times": {"this_property": ["r²SCAN single point with electric field gradients (16 atoms, 192 k-points, spin-polarised): 48 s on 16 vCPUs (Intel Xeon)."]}}